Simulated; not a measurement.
{"material": "amorphous Hf₀.₈Mg₀.₂O₁.₈ on monolayer MoS₂", "family": "amorphous insulators on monolayer channels", "design": {"channel": "MoS2", "host": "Hf", "guest": "Mg", "share": 0.2, "nitrogen": 0}, "what": "one periodic stack of amorphous Hf₀.₈Mg₀.₂O₁.₈ and monolayer MoS₂, with two interfaces", "formula": "Hf32Mg8Mo12H8O76S24", "method": "A stack is periodic, with one perfect trigonal prismatic sheet of 12 formula units between the two faces of a film of the insulator. The film was melted and quenched alone by the learned potential PET-MAD, with every mass set to 25 u, and four hydrogens on each face, which extra anions balance (two H₂O in an oxide). Restraints kept it within 21 Å, the anions apart, and each hydrogen on an anion near its face. That potential, with D3's dispersion, laid the sheet on the film and set the stack's height. Then r²SCAN+rVV10 relaxed its atoms for up to about eight steps at Γ, and r²SCAN at one other k-point lined up the sheet and the film's middle by the potentials at their atoms. The insulator's edges are medians over 6 cells of the glass alone, which PET-MAD quenched and r²SCAN relaxed. They are from PBE0 with 1/ε∞ of exact exchange, in one snapshot of PET-MAD's zero-point and 300 K vibrations. The sheet is cut from the 2H crystal, as r²SCAN+rVV10 relaxes that. Its edges are the free sheet's in HSE06, each moved as spin–orbit coupling moves r²SCAN's. The code is our DFT code, but for the crystal, the spin–orbit shifts and the glass's ε∞, which are VASP's.", "check_against_measurements": {"summary": "This method failed its check, against 20 barriers for holes by photoemission on MoS₂ and WS₂ of one or more layers. A change of insulator was 1.31 eV off (root mean square), where 0.5 was allowed and predicting no change gives 1.28. The values were 1.0 eV off, and the worst, one each of TiO₂ and ZnO, 2.5 eV. Three changes of channel on silica were 0.95 eV off, against 0.57. Six conduction edges by internal photoemission were from 0.4 eV too low to 1.4 eV too high. These figures are from before hydrogen was tethered to the anions in the melt. The channel's gap, which the barrier for electrons subtracts, is unchecked, as are the density, the permittivity and the bonds.", "properties": {}}, "caveats": ["The barriers rest on the dipoles of the film's faces, which the potential and the assumed amount of hydrogen set, and the standard errors leave that out. The potential feels no long-range field, and nothing keeps a film unpolarised. So a stack's barriers are for the film's middle, between faces whose own can differ by 2 eV. An insulator that is grown on a sheet may meet it quite differently, and its screening of the sheet's gap isn't included.", "A stack has a gap if r²SCAN gives it over 0.3 eV at its one k-point. The others are averaged in, and the mean is unsound if they are the majority.", "By our own rule, a cell is partly crystallised if its cations' strongest Bragg peak is over half a perfect crystal's. Glassy ones have 0.15 to 0.4 of it, and some lie between.", "The hybrid's gaps of these glasses can miss those of real films by about 2 eV either way. Silica's is 9.9 eV against a measured 8.9 (Afanas'ev and Stesmans, 2000).", "The quick quench leaves defects in some films, such as molecules of water, or silicon with under four anions."], "against_photoemission": "This very pair wasn't compared. In the check's HfO₂ on multilayer MoS₂, the barrier for holes is 0.19 eV above the median of 2 series of measurements (whose values span 0.2 eV). This design may miss by another amount.", "this_stack": {"electron_barrier_ev": 3.006, "hole_barrier_ev": 1.094, "r2scan_gap_at_one_k_point_ev": 2.022}, "mean_of_all_stacks": {"electron_barrier_ev": 2.757, "hole_barrier_ev": 1.343, "percent_with_a_gap": 100.0}, "partly_crystallised": false, "strongest_bragg_peak_of_the_cations": 0.27, "closest_pair_across_without_hydrogen": {"atoms": "S–O", "angstrom": 2.94}, "hydrogens_on_no_anion": 0, "oxygens_with_two_or_more_hydrogens": 0, "quench_ps": 13.8, "structure_from_learned_potential": {"lattice_angstrom": [[11.0, 0.0, 0.0], [-5.5, 9.526, 0.0], [0.0, 0.0, 24.105]], "sites_fractional": [["Mo", 0.1635, 0.6685, 0.0628], ["S", 0.8305, 0.335, 0.9981], ["S", 0.8314, 0.3353, 0.1272], ["Mo", 0.3306, 0.0022, 0.0641], ["S", 0.9968, 0.6691, 0.9986], ["S", 0.9968, 0.6679, 0.1275], ["Mo", 0.1642, 0.1678, 0.0637], ["S", 0.832, 0.8356, 0.9986], ["S", 0.8309, 0.8356, 0.1279], ["Mo", 0.3298, 0.4999, 0.0627], ["S", 0.998, 0.1668, 0.9987], ["S", 0.9971, 0.1687, 0.1277], ["Mo", 0.4974, 0.8363, 0.0628], ["S", 0.1643, 0.5019, 0.9979], ["S", 0.1622, 0.5006, 0.1265], ["Mo", 0.4978, 0.3346, 0.0635], ["S", 0.1646, 0.0018, 0.9993], ["S", 0.1637, 0.0018, 0.1284], ["Mo", 0.6673, 0.6681, 0.0631], ["S", 0.3307, 0.3334, 0.9988], ["S", 0.3311, 0.3355, 0.1278], ["Mo", 0.8309, 0.0013, 0.0632], ["S", 0.4995, 0.6678, 0.9997], ["S", 0.4994, 0.6692, 0.1256], ["Mo", 0.6641, 0.1683, 0.0629], ["S", 0.3298, 0.8373, 0.9993], ["S", 0.3304, 0.8344, 0.1279], ["Mo", 0.8303, 0.5013, 0.063], ["S", 0.4966, 0.1676, 0.9989], ["S", 0.4987, 0.169, 0.128], ["Mo", 0.9973, 0.8355, 0.0635], ["S", 0.6642, 0.5008, 0.9986], ["S", 0.6648, 0.5011, 0.1279], ["Mo", 0.9969, 0.334, 0.0624], ["S", 0.6646, 0.0018, 0.9984], ["S", 0.6642, 0.0021, 0.1273], ["O", 0.049, 0.2908, 0.865], ["O", 0.8128, 0.2274, 0.6721], ["O", 0.8122, 0.1397, 0.4664], ["O", 0.7691, 0.6173, 0.4267], ["O", 0.3061, 0.8712, 0.3704], ["Hf", 0.6753, 0.7873, 0.638], ["Hf", 0.6242, 0.1827, 0.6405], ["O", 0.9798, 0.5673, 0.6774], ["O", 0.2181, 0.1042, 0.5976], ["O", 0.9339, 0.3427, 0.3897], ["O", 0.0134, 0.1277, 0.3936], ["O", 0.2733, 0.82, 0.5527], ["O", 0.6754, 0.8779, 0.5666], ["Hf", 0.2942, 0.5062, 0.7544], ["O", 0.0861, 0.1604, 0.4996], ["Mg", 0.3979, 0.0748, 0.3474], ["O", 0.305, 0.3488, 0.7915], ["Hf", 0.7111, 0.2408, 0.3955], ["Hf", 0.9561, 0.7366, 0.6609], ["Hf", 0.3504, 0.5429, 0.6076], ["O", 0.87, 0.4506, 0.7888], ["O", 0.1714, 0.5601, 0.3396], ["O", 0.5542, 0.3042, 0.3895], ["O", 0.4804, 0.4809, 0.3304], ["O", 0.9058, 0.1649, 0.7826], ["Mg", 0.8822, 0.2979, 0.8314], ["O", 0.6776, 0.2133, 0.8534], ["O", 0.5872, 0.1065, 0.7225], ["Mg", 0.0591, 0.1422, 0.3139], ["O", 0.4763, 0.7136, 0.3493], ["O", 0.3065, 0.4176, 0.5422], ["Hf", 0.0334, 0.2779, 0.4509], ["O", 0.3134, 0.1895, 0.4551], ["Hf", 0.2826, 0.2334, 0.5309], ["O", 0.4346, 0.7016, 0.7581], ["O", 0.0185, 0.4039, 0.5111], ["Hf", 0.4647, 0.8748, 0.7088], ["O", 0.7355, 0.6087, 0.3093], ["Hf", 0.6334, 0.6601, 0.3756], ["O", 0.4566, 0.7481, 0.6393], ["O", 0.3599, 0.4462, 0.6827], ["Hf", 0.4774, 0.889, 0.5666], ["O", 0.7601, 0.3428, 0.3197], ["O", 0.5707, 0.0472, 0.3754], ["O", 0.7769, 0.3776, 0.5991], ["O", 0.6419, 0.1052, 0.5684], ["O", 0.339, 0.0984, 0.7474], ["O", 0.5291, 0.933, 0.4838], ["O", 0.7385, 0.6048, 0.6765], ["Hf", 0.9662, 0.4233, 0.3159], ["O", 0.9662, 0.258, 0.2737], ["O", 0.235, 0.3965, 0.4252], ["Hf", 0.507, 0.1201, 0.7972], ["O", 0.9915, 0.7416, 0.5792], ["Mg", 0.1791, 0.9158, 0.5728], ["O", 0.2331, 0.1043, 0.3608], ["Mg", 0.3816, 0.5593, 0.4715], ["O", 0.2579, 0.7925, 0.7353], ["Hf", 0.1036, 0.0281, 0.4325], ["O", 0.5206, 0.299, 0.6538], ["O", 0.3998, 0.7481, 0.8948], ["O", 0.1226, 0.9247, 0.4982], ["Hf", 0.7502, 0.5326, 0.7595], ["Hf", 0.1575, 0.9116, 0.7748], ["Hf", 0.089, 0.1848, 0.7997], ["O", 0.6705, 0.9087, 0.6976], ["O", 0.5598, 0.5922, 0.6036], ["O", 0.4691, 0.2103, 0.2847], ["Hf", 0.9907, 0.3926, 0.6455], ["Hf", 0.0614, 0.5968, 0.7598], ["Hf", 0.1715, 0.6206, 0.5221], ["O", 0.5988, 0.7731, 0.4402], ["O", 0.3266, 0.5855, 0.2326], ["O", 0.8862, 0.8905, 0.6405], ["Hf", 0.6465, 0.4652, 0.5994], ["O", 0.2233, 0.3276, 0.3172], ["Hf", 0.1324, 0.6998, 0.3904], ["Hf", 0.7319, 0.9377, 0.4872], ["O", 0.0675, 0.0039, 0.8153], ["Mg", 0.7625, 0.0905, 0.7304], ["Hf", 0.0654, 0.0829, 0.6483], ["O", 0.7488, 0.5774, 0.5309], ["O", 0.1088, 0.4497, 0.7159], ["O", 0.5651, 0.3455, 0.7666], ["O", 0.1247, 0.7437, 0.8242], ["O", 0.1528, 0.1774, 0.7186], ["O", 0.7256, 0.328, 0.4687], ["O", 0.0068, 0.9539, 0.2722], ["O", 0.384, 0.6701, 0.5372], ["Hf", 0.3324, 0.7814, 0.8266], ["O", 0.0389, 0.6456, 0.4677], ["O", 0.1634, 0.5415, 0.602], ["Hf", 0.9182, 0.7764, 0.3235], ["O", 0.448, 0.9785, 0.6384], ["Hf", 0.4641, 0.8472, 0.4074], ["O", 0.509, 0.3406, 0.5397], ["O", 0.4942, 0.493, 0.4356], ["Hf", 0.3435, 0.3154, 0.3826], ["O", 0.8807, 0.8903, 0.4743], ["O", 0.0412, 0.241, 0.6252], ["Hf", 0.9257, 0.7374, 0.4923], ["Hf", 0.3282, 0.5365, 0.3086], ["Hf", 0.3886, 0.2865, 0.72], ["O", 0.6963, 0.6275, 0.8125], ["O", 0.9913, 0.6271, 0.3247], ["O", 0.9526, 0.717, 0.751], ["O", 0.3323, 0.9783, 0.8354], ["O", 0.1134, 0.9207, 0.6852], ["O", 0.193, 0.5609, 0.8108], ["Mg", 0.8003, 0.2706, 0.5284], ["Hf", 0.6287, 0.4389, 0.4673], ["O", 0.2799, 0.6745, 0.4433], ["O", 0.5193, 0.9411, 0.7939], ["Mg", 0.615, 0.4006, 0.3098], ["O", 0.0379, 0.8294, 0.3949], ["O", 0.8021, 0.8436, 0.3565], ["H", 0.8981, 0.2118, 0.2447], ["H", 0.047, 0.9611, 0.236], ["H", 0.4239, 0.1889, 0.2491], ["H", 0.3921, 0.6174, 0.2022], ["H", 0.4668, 0.7339, 0.9149], ["H", 0.6542, 0.1815, 0.8913], ["H", 0.7578, 0.7242, 0.8222], ["H", 0.1185, 0.359, 0.8895]]}, "structure_after_r2scan": {"lattice_angstrom": [[11.0, 0.0, 0.0], [-5.5, 9.526, 0.0], [0.0, 0.0, 24.105]], "sites_fractional": [["Mo", 0.2046, 0.7216, 0.0599], ["S", 0.8711, 0.3881, 0.9954], ["S", 0.8715, 0.3883, 0.1253], ["Mo", 0.3714, 0.0551, 0.0611], ["S", 0.0377, 0.722, 0.9954], ["S", 0.0384, 0.7213, 0.1252], ["Mo", 0.2048, 0.2217, 0.061], ["S", 0.8716, 0.8881, 0.996], ["S", 0.8722, 0.8887, 0.1258], ["Mo", 0.3703, 0.5543, 0.0605], ["S", 0.0382, 0.2206, 0.9962], ["S", 0.0379, 0.2218, 0.1257], ["Mo", 0.5377, 0.8889, 0.0605], ["S", 0.2039, 0.554, 0.9952], ["S", 0.2029, 0.5547, 0.1245], ["Mo", 0.538, 0.3886, 0.0607], ["S", 0.2051, 0.0552, 0.9961], ["S", 0.2046, 0.0549, 0.1259], ["Mo", 0.7061, 0.7216, 0.0612], ["S", 0.3709, 0.3879, 0.9958], ["S", 0.3714, 0.3888, 0.1256], ["Mo", 0.8714, 0.0547, 0.0608], ["S", 0.5399, 0.7216, 0.997], ["S", 0.5381, 0.722, 0.1249], ["Mo", 0.7045, 0.2218, 0.0605], ["S", 0.3717, 0.89, 0.9958], ["S", 0.3706, 0.8874, 0.1255], ["Mo", 0.8714, 0.5549, 0.0604], ["S", 0.5373, 0.2215, 0.9959], ["S", 0.5384, 0.2222, 0.1256], ["Mo", 0.0383, 0.8884, 0.0607], ["S", 0.7048, 0.5552, 0.9959], ["S", 0.7052, 0.5544, 0.1258], ["Mo", 0.0377, 0.3879, 0.0603], ["S", 0.7047, 0.0551, 0.9957], ["S", 0.7046, 0.0554, 0.1254], ["O", 0.0445, 0.2869, 0.8634], ["O", 0.8006, 0.2132, 0.6754], ["O", 0.7984, 0.1246, 0.4647], ["O", 0.7573, 0.6021, 0.4282], ["O", 0.2931, 0.8541, 0.371], ["Hf", 0.6606, 0.7709, 0.6384], ["Hf", 0.6138, 0.1672, 0.6415], ["O", 0.9669, 0.5538, 0.6785], ["O", 0.2047, 0.0902, 0.5994], ["O", 0.9259, 0.3335, 0.3912], ["O", 0.0027, 0.1133, 0.3942], ["O", 0.2622, 0.8053, 0.553], ["O", 0.6622, 0.8599, 0.5665], ["Hf", 0.2792, 0.4893, 0.7542], ["O", 0.0734, 0.1456, 0.5004], ["Mg", 0.3873, 0.0589, 0.3495], ["O", 0.2926, 0.3343, 0.7921], ["Hf", 0.7013, 0.2245, 0.3976], ["Hf", 0.9427, 0.7234, 0.6621], ["Hf", 0.3364, 0.5261, 0.608], ["O", 0.8559, 0.4349, 0.7893], ["O", 0.1612, 0.546, 0.336], ["O", 0.5443, 0.2888, 0.3917], ["O", 0.4689, 0.4645, 0.3317], ["O", 0.8914, 0.1433, 0.7843], ["Mg", 0.8731, 0.2841, 0.8302], ["O", 0.6693, 0.1888, 0.8525], ["O", 0.5714, 0.0894, 0.7231], ["Mg", 0.0459, 0.1272, 0.3145], ["O", 0.4649, 0.6971, 0.3493], ["O", 0.2943, 0.401, 0.5428], ["Hf", 0.022, 0.2631, 0.4514], ["O", 0.3005, 0.1748, 0.4556], ["Hf", 0.2686, 0.2162, 0.5316], ["O", 0.4197, 0.6844, 0.7575], ["O", 0.0071, 0.3877, 0.5122], ["Hf", 0.4502, 0.8585, 0.7087], ["O", 0.7234, 0.5922, 0.3105], ["Hf", 0.622, 0.6444, 0.3765], ["O", 0.4433, 0.7319, 0.6395], ["O", 0.3449, 0.4287, 0.683], ["Hf", 0.466, 0.8733, 0.5668], ["O", 0.7472, 0.3228, 0.3206], ["O", 0.5588, 0.0316, 0.3764], ["O", 0.7672, 0.3619, 0.6009], ["O", 0.634, 0.0895, 0.5694], ["O", 0.3248, 0.0825, 0.7481], ["O", 0.5164, 0.917, 0.4843], ["O", 0.725, 0.5879, 0.678], ["Hf", 0.9534, 0.4071, 0.3167], ["O", 0.9492, 0.2368, 0.2755], ["O", 0.2227, 0.382, 0.4247], ["Hf", 0.4933, 0.1047, 0.7975], ["O", 0.9806, 0.7268, 0.5807], ["Mg", 0.1674, 0.9007, 0.5742], ["O", 0.2219, 0.0881, 0.3614], ["Mg", 0.3683, 0.5421, 0.4721], ["O", 0.244, 0.7778, 0.7368], ["Hf", 0.0912, 0.0114, 0.433], ["O", 0.5102, 0.2835, 0.6553], ["O", 0.3895, 0.7331, 0.8968], ["O", 0.1116, 0.9114, 0.4996], ["Hf", 0.7375, 0.5183, 0.7602], ["Hf", 0.1436, 0.8967, 0.7764], ["Hf", 0.0772, 0.1692, 0.7998], ["O", 0.6559, 0.8931, 0.698], ["O", 0.5462, 0.5748, 0.6047], ["O", 0.4538, 0.1954, 0.2862], ["Hf", 0.9747, 0.3786, 0.6459], ["Hf", 0.0485, 0.5819, 0.7605], ["Hf", 0.1601, 0.6065, 0.5228], ["O", 0.5886, 0.7597, 0.4403], ["O", 0.3445, 0.5688, 0.2297], ["O", 0.8719, 0.8744, 0.6412], ["Hf", 0.6335, 0.4491, 0.6001], ["O", 0.2126, 0.3121, 0.3161], ["Hf", 0.1203, 0.6823, 0.3908], ["Hf", 0.7203, 0.9228, 0.4875], ["O", 0.0575, 0.9905, 0.818], ["Mg", 0.7465, 0.0727, 0.7327], ["Hf", 0.05, 0.0678, 0.6489], ["O", 0.7379, 0.5609, 0.5323], ["O", 0.0931, 0.4334, 0.7171], ["O", 0.5521, 0.33, 0.7682], ["O", 0.1113, 0.7279, 0.8257], ["O", 0.1378, 0.1618, 0.7194], ["O", 0.7175, 0.316, 0.4699], ["O", 0.9981, 0.9388, 0.2736], ["O", 0.3719, 0.654, 0.5378], ["Hf", 0.3183, 0.7661, 0.8271], ["O", 0.0279, 0.6309, 0.4687], ["O", 0.1506, 0.5264, 0.603], ["Hf", 0.9061, 0.7596, 0.3246], ["O", 0.4363, 0.9636, 0.6384], ["Hf", 0.4519, 0.8307, 0.4081], ["O", 0.4963, 0.324, 0.5409], ["O", 0.4825, 0.4778, 0.4363], ["Hf", 0.3302, 0.2992, 0.383], ["O", 0.869, 0.8754, 0.4757], ["O", 0.0273, 0.2265, 0.626], ["Hf", 0.914, 0.7218, 0.4932], ["Hf", 0.3204, 0.5213, 0.3079], ["Hf", 0.3763, 0.2704, 0.7207], ["O", 0.6833, 0.6119, 0.814], ["O", 0.9761, 0.6088, 0.3264], ["O", 0.9396, 0.7016, 0.7525], ["O", 0.32, 0.9628, 0.8365], ["O", 0.0987, 0.9069, 0.6873], ["O", 0.1815, 0.5468, 0.8118], ["Mg", 0.7898, 0.2558, 0.5291], ["Hf", 0.6163, 0.4225, 0.4683], ["O", 0.2676, 0.6575, 0.4432], ["O", 0.5044, 0.924, 0.7945], ["Mg", 0.6036, 0.3831, 0.3123], ["O", 0.0252, 0.812, 0.3964], ["O", 0.7921, 0.8282, 0.3577], ["H", 0.8668, 0.18, 0.2533], ["H", 0.0484, 0.9486, 0.2397], ["H", 0.3836, 0.1834, 0.2597], ["H", 0.423, 0.6439, 0.2107], ["H", 0.4671, 0.7176, 0.9025], ["H", 0.649, 0.1199, 0.8813], ["H", 0.7437, 0.7079, 0.8251], ["H", 0.1216, 0.3729, 0.8775]]}, "definitions": "The barrier for holes is the channel's valence edge less the insulator's, and that for electrons is the insulator's conduction edge less the channel's. By our own rule, the glass's valence edge passes over one filled level for every 20 anions, which in oxides usually puts it 0.2 to 0.7 eV under the highest, and with nitrogen can put it further. Its conduction edge passes over up to as many empty levels that are spread over fewer than ten atoms.", "run_times": ["r²SCAN and HSE06 on the channel in our DFT code, 2 runs (3 to 12 atoms): 8 to 30 s each on 16 vCPUs (AMD EPYC, Intel Xeon).", "melt, quench and vibrations of the glass with PET-MAD, 6 runs (98 atoms): 1,162 to 2,651 s each on 4 vCPUs (AMD EPYC, Intel Xeon).", "r²SCAN relaxation of the glass in our DFT code, 6 runs (98 atoms): 187 to 298 s each on 16 vCPUs (AMD EPYC).", "levels of the glass in our DFT code, once with HSE06 and twice with dielectric-dependent PBE0, 6 runs (98 atoms): 358 to 426 s each on 16 vCPUs (AMD EPYC).", "melt and quench of the film with PET-MAD, 16 runs (124 atoms): 1,850 to 2,844 s each on 4 vCPUs (AMD EPYC).", "relaxation of the sheet on the film with PET-MAD and D3, 16 runs (160 atoms): 450 to 684 s each on 4 vCPUs (AMD EPYC).", "r²SCAN+rVV10 relaxation of the stack in our DFT code, 16 runs (160 atoms): 81 to 270 s each on 16 vCPUs (AMD EPYC, Intel Xeon)."]}